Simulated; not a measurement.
{"formula": "CrPdPt4", "space_group": "Pmmm", "property": "magnetocrystalline anisotropy and orbital moments", "method": {"name": "r²SCAN with spin–orbit coupling, in the projected form, by second variation, summed by tetrahedra", "program": "dft", "known_error": "On 20 ferromagnetic metals in our tests, given their measured structures and orders, it had the measured easy direction for 16 and the anisotropy constant within a factor of two for 10, but another order can reverse its sign. r²SCAN has no unique form for spins that can tilt. On 60 random magnets with small cells, in the DFT code but with smearing, older PAW data and coarser k-meshes, the spin–orbit part in its multicollinear form, which we trust less, differed from the projected form's by a median of 21%, and had the other sign for 6. In the projected form, second variation came within 10% of self-consistent runs for 56 of the 58 of those that had both."}, "notes": ["In the calculated order, spins are opposed in all of the Cr–Cr pairs at 2.75 Å and in none at 3.91 Å. The real crystal's pattern can be another.", "With so heavy an element, second variation can be a third off a self-consistent result.", "The anisotropy is for 0 K, and includes the dipolar energy. We haven't tested the orbital moments against measurements.", "An element's sites are numbered as they come in the structure.", "The remaining notes are on the crystal's structure and ground state.", "r²SCAN puts the magnetic metals Cr, Fe and Co too low in energy beside many of their compounds, so one that has been made can seem unstable, most of all where that element is among its competing phases.", "r²SCAN can give a metal moments that are too large, or that the real one lacks, and can choose the wrong order."], "structure": {"cell": {"a": 2.753, "b": 3.91, "c": 8.311}, "sites": [["Cr", "1a", 0, 0, 0], ["Pd", "1h", 0.5, 0.5, 0.5], ["Pt", "2q", 0, 0, 0.3298], ["Pt", "2t", 0.5, 0.5, 0.1607]], "relaxed_in": "r²SCAN", "starting_structure": "a calculated one from the Alexandria database"}, "values": {"anisotropy_constant_MJ_per_m3": 4.0, "anisotropy_energy_meV_per_magnetic_atom": 2.2, "easy_axis": "a", "hard_axis": "c", "direction_is_clear_of_the_k_point_error": true, "orbital_moments_μB": {"spins along a": {"Cr": 0.122, "Pt1": 0.002}, "spins along b": {"Cr": 0.073, "Pt1": -0.016}}}, "ground_state": {"method": "r²SCAN", "program": "dft", "energy_above_hull_meV_per_atom": 46, "magnetic_order": "antiferromagnetic"}, "notes_on_the_results": {"notes": ["Spin–orbit coupling is added to the collinear state by second variation. In r²SCAN the spin moments within atomic spheres are Cr ±3.00, Pt1 ±0.11 μB.", "The easiest direction is a. Spins along b cost 2.24 meV per magnetic atom more, and along c, the hardest, 3.04. The barrier between the first two is K = 4.00 MJ/m³, to within about 0.31 from the k-points and how they are summed.", "In meV per magnetic atom, the energy along b less that along a is made of +2.67 from spin–orbit coupling in second variation with smearing, −0.35 from removing the smearing and −0.08 from the dipolar fields between the atoms (without a sample's shape). Half the change in each element's spin–orbit energy is Cr +0.01, Pd +0.36, Pt +1.59. That splits what two elements cause together equally between them, and would add up to the first part if second order were exact.", "Orbital moments are means over a site's atoms, projected on orthogonalised (Löwdin) atomic orbitals, in second variation, and positive where parallel to the atom's spin.", "The dipolar part is summed over the spin density of the run without spin–orbit coupling. It leaves out each atom's field on itself, taking an atom to be all the points that lie nearest to it.", "In its projected form, r²SCAN sees the spin density only along the direction that is being tested, so a tilt of the spins away from that direction has no exchange field.", "By the DFT code's own check, second variation's spin–orbit part may be off even in sign, through terms of higher order in the coupling or too coarse a k-mesh.", "The finest k-mesh has 6,912 points. The directions' energies are summed on it by tetrahedra, which have no smearing but converge more slowly with the k-mesh. The density, the spin and orbital moments and the elements' shares have a Gaussian smearing of 0.1 eV. The PAW data and the cutoff, of 627 eV, are the defaults of the DFT code."]}, "run_times": {"this_property": ["r²SCAN single point (12 atoms, 256 k-points, spin-polarised): 34 s on 8 vCPUs (Intel Xeon).", "NumPy and SciPy, dipolar sum over the spin density: 5 s on 8 vCPUs (Intel Xeon).", "r²SCAN single point with force-theorem magnetic anisotropy, continued from the converged state, 2 runs (12 atoms, 256 k-points, spin-polarised): 5.8 min (2,048-point k-mesh for the non-self-consistent bands) and 14 min (6,912-point k-mesh for the non-self-consistent bands) on 8 vCPUs (Intel Xeon).", "Together these used 2.7 vCPU-hours."]}}